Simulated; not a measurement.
{"formula": "La2Hf2O5S2", "space_group": "I4/mmm", "property": "Seebeck coefficient against doping and temperature", "of": {"carriers": "holes"}, "method": {"name": "Boltzmann equation at a constant relaxation time, on r²SCAN's bands with spin–orbit coupling", "program": "The DFT code and BoltzTraP2 26.3.1", "known_error": "In our only tests with gaps over 1 eV in r²SCAN, on three oxides and TiCoSb, whose gaps reach 2.2 eV, it fell short of all 14 measured coefficients, typically by a third. Our checks add no k-points between the lines that a note describes, so a value can occasionally be off by several times what they show, above all where many bands cross near an edge, as in a supercell."}, "notes": ["Each mass is that of one parabolic band with as many holes and the same conductivity or Seebeck coefficient.", "While one sign of carrier conducts, the coefficient depends on how the relaxation time changes with energy, and not on its length. The second set of values has scattering in proportion to the density of states, which in doped crystals missed measurements by more, nearly always falling short, and sometimes had the wrong sign.", "Doping only moves the Fermi level in the static crystal's bands, which is crude at 10²¹ per cm³. Phonon drag and polarons are left out, and whether the crystal can be so doped or so heated isn't calculated.", "The remaining notes are on the crystal's structure and ground state.", "The gap in r²SCAN is typically 20 to 30% too narrow, by our tests."], "caution": "Some of these results are doubtful; see the notes after them.", "structure": {"cell": {"a": 4.028, "c": 24.096}, "sites": [["La", "4e", 0, 0, 0.33], ["Hf", "4e", 0, 0, 0.0803], ["O", "2a", 0, 0, 0], ["O", "8g", 0, 0.5, 0.1019], ["S", "4e", 0, 0, 0.204]], "relaxed_in": "r²SCAN", "starting_structure": "a calculated one, made by putting other elements into a structure from the Materials Project or the Crystallography Open Database and relaxing it with the learned potential PET-OMat"}, "values": {"net_doping_per_cm3": [1e+18, 1e+19, 1e+20, 1e+21], "seebeck_coefficient_microvolt_per_K": {"300 K": [511, 315, 142, 48], "600 K": [627, 430, 243, 113], "900 K": [708, 511, 318, 163]}, "seebeck_coefficient_with_scattering_by_density_of_states_microvolt_per_K": {"300 K": [468, 270, 82, 0], "600 K": [550, 352, 161, 35], "900 K": [614, 416, 223, 77]}, "seebeck_coefficient_by_axis_microvolt_per_K": {"a": {"300 K": [510, 314, 140, 44], "600 K": [624, 427, 240, 111], "900 K": [706, 508, 316, 163]}, "c": {"300 K": [890, 689, 450, 122], "600 K": [820, 620, 408, 145], "900 K": [790, 591, 388, 159]}}, "conductivity_over_relaxation_time_1e18_per_ohm_m_s": {"300 K": [0.032, 0.32, 2.8, 17], "600 K": [0.024, 0.24, 2.2, 16], "900 K": [0.02, 0.2, 1.9, 16]}, "conductivity_over_relaxation_time_by_axis_1e18_per_ohm_m_s": {"a": {"300 K": [0.048, 0.47, 4.1, 24], "600 K": [0.036, 0.35, 3.3, 23], "900 K": [0.029, 0.28, 2.8, 23]}, "c": {"300 K": [0.00013, 0.0014, 0.028, 2.8], "600 K": [0.0011, 0.011, 0.13, 2.5], "900 K": [0.0016, 0.017, 0.17, 2.1]}}, "fermi_level_below_the_valence_band_top_eV": {"300 K": [-0.1, -0.04, 0.04, 0.2], "600 K": [-0.26, -0.14, -0.01, 0.18], "900 K": [-0.44, -0.27, -0.08, 0.15]}, "conductivity_mass_in_electron_masses": {"300 K": [0.88, 0.89, 1.0, 1.7], "600 K": [1.2, 1.2, 1.3, 1.7], "900 K": [1.4, 1.4, 1.5, 1.8]}, "seebeck_mass_in_electron_masses": {"300 K": [1.1, 1.1, 1.2, 1.6], "600 K": [1.4, 1.4, 1.5, 2.1], "900 K": [1.8, 1.8, 1.8, 2.3]}, "highest_power_factor_over_relaxation_time_1e10_W_per_m_K2_s": {"300 K": 6.0, "600 K": 21, "900 K": 42}, "doping_at_that_power_factor_per_cm3": {"300 K": 3e+20, "600 K": 1e+21, "900 K": 1e+21}, "seebeck_coefficient_at_that_power_factor_microvolt_per_K": {"300 K": 96, "600 K": 113, "900 K": 163}, "with_a_coefficient_of_at_least_100_microvolt_per_K": {"highest_power_factor_over_relaxation_time_1e10_W_per_m_K2_s": {"300 K": 6.0}, "doping_at_that_power_factor_per_cm3": {"300 K": 2e+20}, "seebeck_coefficient_at_that_power_factor_microvolt_per_K": {"300 K": 100}}, "gap_of_these_bands_eV": 2.6}, "ground_state": {"method": "r²SCAN", "program": "dft", "energy_above_hull_meV_per_atom": 0, "magnetic_order": "none"}, "notes_on_the_results": {"notes": ["The bands have a gap of 2.60 eV, against a gap of 2.66 eV without spin–orbit coupling. r²SCAN puts empty f bands too low and filled ones too high, so these results would be unreliable if the narrow f bands of La lay near a band edge, which this calculation doesn't tell.", "The sums count the calculated bands' states within 1.2 eV of the band edges, with BoltzTraP2's limit on the Fermi function's argument (fd._FD_XMAX) set to 60. For the second set, our script finds the mean squared velocity at each energy in bins of 0.005 meV, on up to eight randomly shifted k-meshes.", "BoltzTraP2 interpolated the bands from 178 k-points that symmetry leaves distinct, and misses further points near the edges by about 1 meV. The crystal's lattice planes lie up to 12.0 Å apart, so each k-point near a band edge was put on a line of 12 across the zone, at right angles to those planes. As a check, the sums were repeated with lines of half as many, and with a Fourier series that is smoother from one line to the next, each time with other random shifts. That changes the given tables of Seebeck coefficients and conductivities by 3% or less, with a coefficient's size taken as at least 86 μV/K and at most 500.", "The values without an axis are for grains of all orientations side by side. It can conduct under 5% as well along c as it does at best, so the coefficient there is of little use.", "The highest power factor is sought among the dopings of 10¹⁷ to 10²¹ per cm³ that give the coefficient the carriers' own sign, and leave the Fermi level within 0.5 eV of the gap. At 600 and 900 K it is still rising at one of those limits. At 300 K its coefficient is under 100 μV/K in size, so the carriers' own conduction of heat would leave a poor thermoelectric."]}, "run_times": {"this_property": ["r²SCAN+SOC single point with band energies, 3 runs (11 atoms, 49 k-points): from 11 s (bands at 30 k-points) to 15 s (bands at 52 k-points) on 16 vCPUs (AMD EPYC), summing to 39 s.", "r²SCAN+SOC single point with band energies (11 atoms, 49 k-points, bands at 101 k-points): 2.6 min on 4 vCPUs (Intel Xeon).", "BoltzTraP2, band interpolation and Boltzmann transport, 3 runs (11 atoms, 9 bands): from 18 s (178 irreducible k-points) to 24 s (114 irreducible k-points) on 4 vCPUs (AMD EPYC), summing to 61 s.", "Together these used 25 vCPU-minutes."]}}